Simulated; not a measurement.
{"formula": "AgCuGa2Se4", "space_group": "I-4", "property": "phonon spectrum", "method": {"name": "harmonic phonons by finite displacements in r²SCAN", "program": "The DFT code for the forces and phonopy 4.13 for the interpolation, with our own scripts for the force constants and sums", "known_error": "In our tests of r²SCAN on insulators without moments, the highest optical frequency at Γ, without any longitudinal shift, was typically 1.3% from the measured one (91 crystals) and the entropy at 298 K 1.2% (62), with nine in ten within about 6 and 4%, but one soft polar mode was 30% too low."}, "notes": ["The force constants are from frozen waves at 4 distinct wavevectors, on a superlattice that is at least 11 Å across.", "The LO–TO splitting is from Born charges and ε∞ found by perturbation theory with r²SCAN.", "The optical frequencies at Γ are without the shift of the longitudinal modes.", "The sums over the modes are given whether or not the crystal survives to each temperature, and leave out anharmonicity and thermal expansion.", "An instability between the calculated wavevectors could be missed, as could a weak one to a uniform strain.", "The Debye temperature is that of a Debye spectrum with the same mean frequency, and can lie far from the usual one, which rests on the sound waves.", "The dispersion's lines are in the reciprocal axes of the conventional cell, and run from Γ up to the wave that doubles the primitive cell. A point with * is interpolated, which is least sure for the lowest branches, and can make a real mode imaginary. At ζ = 0 the longitudinal modes have their shift for that direction.", "Wavevectors q are in the reciprocal axes of the conventional cell.", "The remaining notes are on the crystal's structure and ground state.", "r²SCAN puts Cu's and Ag's filled d levels too high, so such a compound's gap is typically 0.6 to 1.1 eV too narrow, and can close."], "structure": {"cell": {"a": 5.785, "c": 11.144}, "sites": [["Ag", "2a", 0, 0, 0], ["Cu", "2c", 0, 0.5, 0.25], ["Ga", "2b", 0, 0, 0.5], ["Ga", "2d", 0, 0.5, 0.75], ["Se", "8g", 0.2352, 0.2361, 0.3682]], "relaxed_in": "r²SCAN", "starting_structure": "a calculated one from the Materials Project"}, "values": {"has_imaginary_modes": false, "highest_frequency_cm-1": 264, "optical_frequencies_at_gamma_cm-1": [42, 42, 63, 80, 90, 90, 139, 139, 163, 169, 170, 174, 174, 176, 200, 227, 232, 232, 238, 238, 248], "highest_longitudinal_frequency_at_gamma_cm-1": 264, "frequencies_at_zone_boundary_cm-1": {"q = (1/2, 1/2, 0)": [37, 43, 43, 51, 54, 58, 78, 81, 125, 125, 141, 147, 165, 170, 171, 172, 191, 199, 228, 234, 240, 240, 244, 253], "q = (0, 0, 1)": [38, 38, 52, 58, 58, 70, 71, 71, 111, 113, 143, 143, 171, 172, 172, 172, 189, 194, 232, 232, 240, 249, 249, 261], "q = (1/2, 0, 1/2)": [41, 43, 48, 62, 67, 75, 83, 85, 110, 115, 138, 141, 158, 170, 176, 179, 183, 195, 220, 236, 242, 244, 248, 255]}, "dispersion_cm-1": {"(ζ, 0, 0)": {"ζ = 0": [0, 0, 0, 42, 42, 63, 80, 90, 91, 139, 141, 163, 169, 170, 174, 176, 177, 200, 227, 232, 236, 238, 248, 257], "ζ = 1/4*": [28, 31, 45, 49, 54, 66, 77, 89, 89, 134, 138, 156, 162, 172, 176, 178, 179, 197, 222, 236, 238, 242, 247, 256], "ζ = 1/2*": [40, 46, 47, 59, 72, 74, 80, 85, 102, 125, 133, 143, 158, 172, 174, 180, 183, 195, 221, 236, 242, 245, 248, 254], "ζ = 3/4*": [41, 44, 51, 60, 65, 69, 73, 79, 115, 119, 135, 141, 164, 170, 173, 178, 187, 194, 229, 234, 240, 246, 252, 256], "ζ = 1": [38, 38, 52, 58, 58, 70, 71, 71, 111, 113, 143, 143, 171, 172, 172, 172, 189, 194, 232, 232, 240, 249, 249, 261]}, "(ζ, ζ, 0)": {"ζ = 0": [0, 0, 0, 42, 42, 63, 80, 90, 91, 139, 141, 163, 169, 170, 174, 176, 177, 200, 227, 232, 236, 238, 248, 257], "ζ = 1/8*": [19, 23, 38, 43, 49, 64, 78, 89, 90, 136, 139, 159, 167, 168, 176, 177, 179, 198, 225, 233, 237, 240, 247, 257], "ζ = 1/4*": [34, 41, 44, 46, 68, 73, 79, 83, 88, 131, 138, 154, 165, 167, 177, 179, 182, 198, 223, 235, 238, 242, 247, 254], "ζ = 3/8*": [39, 44, 45, 48, 63, 65, 75, 83, 107, 130, 140, 150, 164, 166, 174, 176, 187, 199, 226, 234, 238, 243, 245, 253], "ζ = 1/2": [37, 43, 43, 51, 54, 58, 78, 81, 125, 125, 141, 147, 165, 170, 171, 172, 191, 199, 228, 234, 240, 240, 244, 253]}, "(0, 0, ζ)": {"ζ = 0": [0, 0, 0, 42, 42, 63, 80, 90, 90, 139, 139, 163, 169, 174, 174, 176, 177, 200, 232, 232, 233, 238, 238, 264], "ζ = 1/4*": [16, 16, 29, 44, 44, 62, 79, 88, 88, 140, 140, 159, 169, 173, 174, 174, 181, 200, 232, 232, 234, 240, 240, 264], "ζ = 1/2*": [29, 29, 47, 47, 50, 67, 77, 82, 82, 141, 141, 147, 170, 171, 173, 173, 185, 198, 232, 232, 237, 244, 244, 263], "ζ = 3/4*": [36, 36, 52, 53, 53, 72, 75, 75, 90, 132, 143, 143, 171, 171, 172, 172, 187, 196, 232, 232, 239, 248, 248, 262], "ζ = 1": [38, 38, 52, 58, 58, 70, 71, 71, 111, 113, 143, 143, 171, 172, 172, 172, 189, 194, 232, 232, 240, 249, 249, 261]}}, "density_of_states": {"bin_width_cm-1": 20, "percent_of_modes": [0, 4, 13, 11, 6, 2, 8, 5, 16, 8, 0, 11, 14, 0]}, "mean_frequency_cm-1": 146, "mean_frequency_by_element_cm-1": {"Ag": 81, "Cu": 110, "Ga": 171, "Se": 158}, "debye_temperature_of_the_mean_frequency_K": 280, "widest_gap_cm-1": 20, "branch_groups": [{"branches": 18, "range_cm-1": [0, 200], "kinetic_energy_percent": {"Se": 51, "Ag": 17, "Cu": 17, "Ga": 16}}, {"branches": 6, "range_cm-1": [220, 264], "kinetic_energy_percent": {"Ga": 52, "Se": 48}}], "zero_point_energy_meV_per_atom": 27.1, "vibrational_free_energy_meV_per_atom": {"50 K": 26, "100 K": 20, "200 K": -3, "298 K": -38, "600 K": -188, "1000 K": -446}, "vibrational_entropy_J_per_K_mol_atoms": {"50 K": 6.1, "100 K": 15.3, "200 K": 29.2, "298 K": 38.5, "600 K": 55.4, "1000 K": 68.1}, "isochoric_heat_capacity_J_per_K_mol_atoms": {"50 K": 9.3, "100 K": 17.2, "200 K": 22.4, "298 K": 23.7, "600 K": 24.6, "1000 K": 24.8}, "isochoric_specific_heat_at_298_K_J_per_g_K": 0.303, "mean_on_site_force_constant_N_per_m": {"Ag": 57, "Cu": 54, "Ga": 146, "Se": 137}, "rms_displacement_along_one_axis_at_298_K_Å": {"Ag": 0.155, "Cu": 0.141, "Ga": 0.105, "Se": 0.106}, "rms_displacement_along_one_axis_at_0_K_Å": {"Ag": 0.052, "Cu": 0.056, "Ga": 0.045, "Se": 0.043}, "rms_displacement_by_axis_at_298_K_Å": {"Ag": {"c": 0.156, "perpendicular to c": 0.155}, "Cu": {"c": 0.142, "perpendicular to c": 0.141}, "Ga": {"c": 0.102, "perpendicular to c": 0.106}, "Se": {"c": 0.109, "perpendicular to c": 0.104}}}, "ground_state": {"method": "r²SCAN", "program": "dft", "energy_above_hull_meV_per_atom": 11, "magnetic_order": "none"}, "notes_on_the_results": {"notes": ["The zone's boundary is listed only where a wave doubles the cell. The softest mode there has 57% of its kinetic energy on Ag and 32% on Se, and moves the atoms mostly perpendicular to c. Ag moves furthest."]}, "run_times": {"this_property": ["r²SCAN single point (8 atoms, 288 k-points): 27 s on 4 vCPUs (AMD EPYC).", "r²SCAN single point, 58 runs: from 17 s (8 atoms, 288 k-points) to 59 s (16 atoms, 144 k-points) on 16 vCPUs (AMD EPYC), summing to 37 min.", "r²SCAN DFPT permittivity and Born charges with their ground state (8 atoms, 200 k-points, further k-points of its own for the field's response): 6.6 min on 4 vCPUs (Intel Xeon 6975P-C).", "phonopy, phonon spectrum and thermal properties from given force constants (8 atoms): 2 s on 4 vCPUs (AMD EPYC).", "phonopy, phonon density of states from given force constants (8 atoms): 1 s on 4 vCPUs (AMD EPYC).", "phonopy, phonon dispersion from given force constants (8 atoms): 1 s on 4 vCPUs (AMD EPYC).", "Together these used 10 vCPU-hours."]}}